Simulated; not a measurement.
{"fragment": "Al(CH3CH(CH2)CH3)3", "formula": "AlC12H27", "covered_by": "Me-amd*, 4 in the cell, or 2.0 a nm²", "abbreviations": {"CH3CH(CH2)CH3": "isobutyl, C4H9", "Me-amd": "N,N'-dimethylacetamidinate, C4H9N2"}, "face": "Al₃Sc(111)", "about": "Part of a network of reactions for the thermal atomic layer deposition of Al3Sc on itself. The slab was cut from the crystal at rev-vdW-DF2's lattice (a = 4.094 Å), and is 7.3 Å thick, with its lowest 50% of atoms held and Al and Sc outermost. In rev-vdW-DF2 it had the lowest surface energy of 9 endings of 5 low-index faces that aren't polar, each in its smallest cell, at chemical potentials midway between those of the film's equilibria with its two neighbouring solids. In rev-vdW-DF2's tests of this slab with Cl, CO and an adatom, a finer k-mesh than the energies' moved an energy of adsorption by up to 0.03 eV (2.3%), a wider cell (where the site was the same) by 0.04 eV (2.8%), and more held layers by 0.11 eV (7.6%), where the percentages are of those energies' mean size.", "method": "Plane-wave PAW DFT in our DFT code. rev-vdW-DF2 made the structures and vibrations, from starts that learned potentials proposed, and r²SCAN+rVV10, optB88-vdW and RPBE are single points on those structures. optB88-vdW is close kin to rev-vdW-DF2, so their agreement shows little. RPBE has no dispersion, so it binds large fragments too weakly, to the slab and to each other. A star marks what is adsorbed. Energies are electronic, with no zero-point energy unless they say so. PET-MAD ran with D3 dispersion. The slab is Al84Sc28, with its lowest 56 atoms held, in a cell of 2.03 nm² by 30 Å, with a dipole correction. Its k-mesh is 2×2 shifted for structures and 2×2 shifted for energies, which are extrapolated from a Gaussian smearing of 0.2 eV. Each energy had a search for lower electronic states. rev-vdW-DF2's also tested for a magnet, and the other methods have spin only where it found one. In a bond or a structure the slab's atoms are marked (s) and the layer's (l), and z is from the slab's highest atom under the layer alone. Atoms count as bonded within 1.22 times the sum of their covalent radii plus 0.1 Å, and hollows of different stacking aren't told apart. Wavenumbers are with the slab held still, so by the reduced mass the stretch of a bond to one of its atoms is too low, by up to about half where that atom is much the lighter. The layer is held still too, so the stretch of a heavy atom's bond to one of its light atoms can be several times too low. The layer's copies are spectators, and whatever the equation names is added to them. Every structure has that same count, which stay whole on the slab but are arranged anew, and its energy is taken against the layer alone, as its own search arranged it, which needn't be the lowest way. What is added can squeeze the spectators into the rest of a small cell, which can cost more than on a wide face at this coverage. Only a metal atom that is added, bare or in a complex, may bond to spectators, and not if one of its ligands is their like. Any other bond to one counts as another species, and so as another step. Whether such a layer would form, or last at a process's temperature, isn't tested here.", "the_layer_alone_in_rev-vdW-DF2": {"copies_by_their_bonds": {"C to 1 Al and 1 Sc; N to 1 Al and 1 Sc (×2)": 3, "N to 1 Al; N to 1 Sc": 1}}, "known_errors": ["Against 9 binding energies of H, O and small molecules on Ru, Rh and Ir, derived from measurements, the mean absolute error was 0.33 eV (29% of the mean size) in rev-vdW-DF2, 0.49 (43%) in r²SCAN+rVV10, 0.33 (29%) in optB88-vdW and 0.29 (25%) in RPBE. In rev-vdW-DF2, all of them were too strong. RPBE's error is mostly that of NH₃ and two alkanes, which it binds too weakly or not at all. In rev-vdW-DF2, 7 differences between them of over 0.2 eV (0.61 on average) were 25% off, and 100% had the right sign. So rev-vdW-DF2 missed our pass mark (0.2 eV and 25%, with differences under 50% off and 85% right in sign). Trends between faces are barely tested. No measured case had a halogen, a precursor or a large ligand, or was on Mo or a compound.", "In all 26 whole reactions that were checked against tabulated enthalpies (of metal halides, carbonyls and RuO₄), all four methods put the way from the gaseous precursor to the film too far uphill, by a mean 1.6 to 1.9 eV a molecule (47% to 57% of the mean size). Their spread doesn't show this error, and how it's shared among the steps is unknown.", "That check is of clean faces. Among spectators only two values were checked, water's binding among O on Ru and CO's barrier to burning among O on Rh (with 0.44 of a layer, against the measured 0.5), and the mean absolute error was 0.18 eV (20% of the mean size) in rev-vdW-DF2, 0.33 (37%) in r²SCAN+rVV10, 0.18 (21%) in optB88-vdW and 0.27 (30%) in RPBE. These are too few for a pass.", "A lower arrangement may exist. A fragment that is no step's reactant has seldom had such a start.", "Of 161 random states and tops on covered faces, a search twice as long from another seed found one lower by over 0.1 eV for 29 (18%), by 1.12 eV at most, and only a higher one for 25. It found one for 1 of the 2 that had none.", "In 14 random cases with no spin in the narrower cells, VASP's r²SCAN+rVV10 gave the saddles' heights over their two ends within 0.008 eV of this program's on average (1.0% of their mean size), and 0.04 eV at worst."], "search": "The learned potential PET-MAD relaxed 56 starts, and then 48 changes to the lowest. The starts brought the free molecule down onto the layer or into a hole in it, or took its poses from the clean face, so a lower form may lie behind a barrier. Another learned potential relaxed the lowest again. DFT relaxed 5 of the proposed structures.", "reaction": "Al(CH3CH(CH2)CH3)3(g) → Al(CH3CH(CH2)CH3)3*", "its_energy_eV": {"covered": {"rev-vdW-DF2": -0.72, "r²SCAN+rVV10": -0.66, "optB88-vdW": -1.04, "RPBE": 1.31, "range": "2.35 eV, 252% of their mean size (0.38 eV without RPBE)", "signs": "differ, but only by RPBE's"}, "clean": {"rev-vdW-DF2": -1.57, "r²SCAN+rVV10": -1.59, "optB88-vdW": -1.68, "RPBE": 0.37}}, "rise_from_the_clean_face_eV": {"rev-vdW-DF2": 0.85, "r²SCAN+rVV10": 0.93, "optB88-vdW": 0.64, "RPBE": 0.94, "range": "0.30 eV, 36% of their mean size (0.29 eV without RPBE)", "signs": "agree"}, "entrance": "PET-MAD pressed the molecule through the layer onto the slab and lifted it off in several ways, and DFT relaxed only the highest point of the lowest one or two, with the height of its centre held and springs that keep its bonds from stretching far, which can raise it. A point whose layer then moved by over 0.8 Å is passed over, so the easiest way in may be lower. It lay 6.0 Å from the slab, and at 0.25 eV against the free molecule in rev-vdW-DF2. It was still 1.1 Å above the layer there, so that energy probably comes from bending the molecule or rearranging the layer, which weren't told apart. It may be a real cost of getting ready to bind, or may be the search's. The layer moved by up to 0.5 Å in that relaxation, so a point further in may lie higher.", "in_rev-vdW-DF2": {"bonded": "Al to 2 Al and 1 Sc; C to 1 Sc", "bonded_on_the_clean_face": "Al to 1 Al and 1 Sc; C to 1 Sc; H to 1 Sc", "bonds_to_the_slab_Å": {"Al1–Al(s)": [2.94, 3.05], "Al1–Sc(s)": [3.09], "C28–Sc(s)": [2.55]}, "own_bonds_Å": {"Al1–C2": 2.02, "C2–C5": 1.53, "C5–C7": 1.53, "C5–C11": 1.53, "Al1–C15": 2.04, "C15–C18": 1.55, "C18–C20": 1.54, "C18–C24": 1.53, "Al1–C28": 2.06, "C28–C31": 1.56, "C31–C33": 1.53, "C31–C37": 1.53}, "bader_charge_e": -0.46, "bader_charges_e": {"Al1": 1.9, "C2": -0.62, "C5": 0.08, "C7": 0.02, "C11": 0.02, "C15": -0.63, "C18": 0.08, "C20": 0.02, "C24": 0.02, "C28": -0.71, "C31": 0.09, "C33": 0.02, "C37": 0.02}, "work_function_eV": {"the_layer_alone": 3.23, "with_it": 3.2}, "wavenumbers_cm-1": "41 48 57 65 70 77 80 87 94 100 115 127 136 151 162 175 193 219 225 233 247 264 275 279 304 331 348 368 376 391 412 417 425 527 551 579 596 634 649 801 805 814 893 894 900 927 930 932 934 935 942 995 1000 1019 1037 1043 1051 1127 1135 1143 1148 1150 1152 1186 1193 1206 1284 1288 1302 1305 1306 1316 1332 1336 1340 1352 1354 1361 1376 1390 1401 1423 1428 1430 1432 1433 1436 1439 1444 1444 1447 1453 1455 2755 2794 2824 2842 2872 2882 2896 2905 2909 2910 2915 2924 2927 2935 2965 2967 2971 2982 2983 2985 2987 2993 2994 3005 3022 3024 3024", "to_the_nearest_spectators_Å": ["H39–H(l) 2.04", "H10–H(l) 2.18", "H29–H(l) 2.45"], "structure_Å": "Al1 0.00 0.00 2.35; C2 -1.04 -1.31 3.48; H3 -0.84 -0.93 4.51; H4 -0.45 -2.24 3.42; C5 -2.52 -1.65 3.38; H6 -2.72 -2.06 2.37; C7 -2.93 -2.74 4.39; H8 -2.35 -3.66 4.24; H9 -2.75 -2.39 5.42; H10 -4.00 -2.99 4.30; C11 -3.41 -0.42 3.57; H12 -4.47 -0.69 3.48; H13 -3.24 0.03 4.56; H14 -3.20 0.34 2.80; C15 1.92 0.02 3.02; H16 2.51 -0.77 2.52; H17 2.36 0.96 2.63; C18 2.20 -0.09 4.54; H19 1.42 0.46 5.11; C20 3.55 0.55 4.89; H21 4.36 0.05 4.33; H22 3.58 1.62 4.62; H23 3.78 0.46 5.97; C24 2.18 -1.54 5.03; H25 2.98 -2.12 4.53; H26 1.22 -2.03 4.80; H27 2.34 -1.60 6.11; C28 -0.82 1.89 2.47; H29 -0.26 2.72 1.98; H30 -1.85 1.93 2.04; C31 -0.94 2.25 3.98; H32 -0.98 1.31 4.57; C33 0.29 3.03 4.46; H34 0.31 4.03 4.00; H35 1.22 2.52 4.20; H36 0.27 3.16 5.56; C37 -2.22 3.02 4.30; H38 -3.12 2.46 4.00; H39 -2.23 3.98 3.76; H40 -2.29 3.24 5.38; Sc(s) -0.82 1.73 -0.08; Al(s) -1.34 -1.08 -0.17; Al(s) 1.36 -0.19 -0.25; H(l) -1.30 5.19 2.41; H(l) -5.78 -4.02 3.58; H(l) 1.95 3.78 2.08"}, "run_times": ["a search for a fragment's layers with the learned potential PET-MAD (247 atoms): 7,625 s on 16 vCPUs (AMD EPYC).", "anneals by molecular dynamics, and relaxations with a learned potential, and not DFT (172 atoms): 114 s on one shared H100.", "relaxations with a learned potential, and not DFT, 2 runs (172 to 212 atoms): 2 s each on one shared H100.", "rev-vdW-DF2 relaxation of a slab in our DFT code, 9 runs (172 to 212 atoms): 342 to 1,448 s each on 16 vCPUs (AMD EPYC, Intel Xeon).", "rev-vdW-DF2 single point on a slab in our DFT code, with a search for lower electronic states, 7 runs (172 to 212 atoms): 64 to 759 s each on 16 vCPUs (AMD EPYC, Intel Xeon).", "a search for a fragment's poses with the learned potential PET-MAD (152 atoms): 2,147 s on 16 vCPUs (Intel Xeon).", "a search for a fragment's poses among spectators with the learned potential PET-MAD (212 atoms): 3,324 s on 16 vCPUs (Intel Xeon).", "r²SCAN+rVV10 single point on a slab in our DFT code, with a search for lower electronic states, 4 runs (172 to 212 atoms): 174 to 457 s each on 16 vCPUs (AMD EPYC, Intel Xeon).", "optB88-vdW single point on a slab in our DFT code, with a search for lower electronic states, 4 runs (172 to 212 atoms): 78 to 176 s each on 16 vCPUs (AMD EPYC, Intel Xeon).", "RPBE single point on a slab in our DFT code, with a search for lower electronic states, 4 runs (172 to 212 atoms): 41 to 67 s each on 16 vCPUs (AMD EPYC, Intel Xeon).", "rev-vdW-DF2 force constants of an adsorbate by finite differences in our DFT code, 7 runs (212 atoms): 907 to 3,720 s each on 16 vCPUs (AMD EPYC, Intel Xeon).", "rev-vdW-DF2 relaxation with a molecule's height held in our DFT code, with the learned potential PET-MAD choosing the steps (212 atoms): 166 s on 16 vCPUs (AMD EPYC)."]}